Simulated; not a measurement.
{"formula": "YN", "space_group": "Fm-3m", "property": "lattice thermal conductivity", "of": {"temperature_K": 300}, "method": {"name": "the phonons' Boltzmann equation with three-phonon, four-phonon and isotope scattering, and wave-like tunnelling between branches, on forces from r²SCAN", "program": "The DFT code, phono3py 4.13 and FourPhonon 1.3, with our own scripts for the force constants", "known_error": "In our test of r²SCAN near 300 K on 44 crystals that are bonded in three dimensions, it lay typically 13% above single crystals' measured values and 50% above polycrystals', and one in ten was off by a factor of 2."}, "notes": ["In our runs in r²SCAN the transverse optical mode of such rare-earth nitrides was soft, and imaginary in LaN, NdN and SmN, whose measured structures are cubic. Other calculations also find cubic LaN unstable at 0 K, but stable at 500 K (Chen et al., arXiv:2104.12879). So the real mode may be much stiffer at room temperature, and any value that rests on it is doubtful.", "The conductivity is a mean over directions, for the perfect lattice as it is at 0 K, whether or not that survives to this temperature.", "The force constants were fitted to the forces in 72 randomly displaced supercells, with Born charges found by perturbation theory with r²SCAN.", "The strongest bonds set the cubic forces' share, which says little of a loosely held atom.", "The carriers' medians are weighted by the heat that each mode carries, and that of the free path needn't be the product of the other two. These medians follow whichever modes still carry the heat, so more scattering can raise them.", "Branches are counted from the lowest at each wavevector.", "The phonons' mesh has 9,261 wavevectors, and a listed mode's share of the heat is that of all its equivalent wavevectors together. The modes nearest Γ also stand for the longer waves that the mesh misses, so their shares, and those of the lowest frequencies, depend on the mesh.", "Tunnelling between branches is in the conductivity, and is left out of the shares of the heat and of the medians. Tunnelling isn't calculated again for any figure in grains, with one isotope or without four-phonon scattering.", "The grains' walls are taken to scatter every phonon.", "Wavevectors q are in the reciprocal axes of the conventional cell."], "structure": {"cell": {"a": 4.896}, "sites": [["Y", "4a", 0, 0, 0], ["N", "4b", 0.5, 0.5, 0.5]], "relaxed_in": "r²SCAN", "starting_structure": "a measured one from the Crystallography Open Database"}, "values": {"conductivity_W_per_m_K": 21, "isotopically_pure_conductivity_W_per_m_K": 21, "conductivity_in_100_nm_grains_W_per_m_K": 13, "lattice_thermal_diffusivity_mm2_per_s": 9.0, "isochoric_heat_capacity_MJ_per_m3_K": 2.35, "heat_carriers": {"median_free_path_nm": 37, "median_speed_km_per_s": 4.1, "median_lifetime_ps": 8.6, "percent_of_heat_capacity_that_carries_half_the_heat": 2.0}, "frequency_below_which_heat_is_carried_cm-1": {"50%": 112, "90%": 295}, "percent_of_heat_by_frequency_cm-1": {"0 to 50": 25, "50 to 100": 19, "100 to 150": 20, "150 to 200": 16, "200 to 250": 6, "250 to 300": 4, "300 to 350": 5, "350 to 400": 3, "over 400": 2}, "percent_of_heat_by_branch": {"1": 17, "2": 34, "3": 38, "4": 4, "5": 6, "6": 1}, "modes_that_carry_the_most_heat": [{"branch": 3, "at": "q = (1/21, 1/21, 1/21)", "equivalent_wavevectors": 8, "frequency_cm-1": 43, "speed_km_per_s": 7.6, "lifetime_ps": 170, "percent_of_heat": 10.4}, {"branch": 1, "at": "q = (2/21, 0, 0)", "equivalent_wavevectors": 6, "frequency_cm-1": 30, "speed_km_per_s": 4.5, "lifetime_ps": 190, "percent_of_heat": 2.8}, {"branch": 2, "at": "q = (2/21, 0, 0)", "equivalent_wavevectors": 6, "frequency_cm-1": 30, "speed_km_per_s": 4.5, "lifetime_ps": 190, "percent_of_heat": 2.8}, {"branch": 3, "at": "q = (2/21, 2/21, 0)", "equivalent_wavevectors": 12, "frequency_cm-1": 69, "speed_km_per_s": 7.4, "lifetime_ps": 38, "percent_of_heat": 2.5}, {"branch": 2, "at": "q = (2/21, 2/21, 0)", "equivalent_wavevectors": 12, "frequency_cm-1": 42, "speed_km_per_s": 4.4, "lifetime_ps": 100, "percent_of_heat": 2.5}, {"branch": 3, "at": "q = (1/7, 1/21, 1/21)", "equivalent_wavevectors": 24, "frequency_cm-1": 80, "speed_km_per_s": 7.2, "lifetime_ps": 21, "percent_of_heat": 2.3}, {"branch": 2, "at": "q = (1/7, 1/21, 1/21)", "equivalent_wavevectors": 24, "frequency_cm-1": 48, "speed_km_per_s": 4.2, "lifetime_ps": 49, "percent_of_heat": 1.9}, {"branch": 3, "at": "q = (1/7, 1/7, 1/21)", "equivalent_wavevectors": 24, "frequency_cm-1": 106, "speed_km_per_s": 7.1, "lifetime_ps": 18, "percent_of_heat": 1.7}], "heat_capacity_weighted_anharmonic_linewidth_percent_of_frequency": 1.8, "cubic_forces_at_classical_thermal_displacements_percent_of_harmonic": 11, "four_phonon_percent_of_heat_carrying_phonons_scattering": 8, "tunnelling_percent_of_conductivity": 1}, "ground_state": {"method": "r²SCAN", "program": "dft", "energy_above_hull_meV_per_atom": 0, "magnetic_order": "none"}, "notes_on_the_results": {"notes": ["The conductivity would be 9% higher without four-phonon scattering, and 2% lower in the relaxation-time approximation.", "Our own correction for the longest sound waves, which phono3py's mesh samples poorly, gives 9% of the conductivity.", "A separate calculation of its harmonic spectrum, by frozen waves, found no imaginary mode at its own wavevectors.", "The remaining notes are on the crystal's structure and ground state.", "At its size, the gap in r²SCAN is typically 20 to 40% too narrow, by our tests, and can be under half the real one."]}, "run_times": {"this_property": ["Drawing of randomly displaced supercells: 1 s on 4 vCPUs (AMD EPYC).", "r²SCAN single point, 72 runs: from 6 s (18 atoms, 20 k-points) to 42 s (32 atoms, 18 k-points) on 4 vCPUs, summing to 25 min.", "r²SCAN single point, 4 runs (30 atoms): from 6 s to 19 s (both of those: 32 k-points) on 16 vCPUs, summing to 47 s.", "r²SCAN DFPT permittivity and Born charges with their ground state (2 atoms, 9×9×9 k-mesh, 12×12×12 k-mesh for the field's response in a reduced basis): 17 s on 4 vCPUs (AMD EPYC).", "phono3py and FourPhonon, phonon Boltzmann transport with three-phonon scattering and randomly sampled four-phonon processes, after a fit of force constants to given forces (2 atoms, 9,261 three-phonon q-points): 99 s on 16 vCPUs (AMD EPYC).", "Together these used 2.3 vCPU-hours."]}}